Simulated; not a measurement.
{"formula": "KMo3O9", "space_group": "C2/m", "property": "orbital make-up of the electronic states", "method": {"name": "r²SCAN+U (U = 2.7 eV on Mo), with Löwdin's projections of the states", "program": "our DFT code", "known_error": "In our tests on eleven compounds of Cr to Ni, VASP's U, which acts on other orbitals than our DFT code's, gave the d states 1 to 9 points more of the valence edge, in one made the lowest empty state another band's, and moved the d states' centre up by up to 0.4 eV and the anion's p down by up to 0.6 in the five where those were compared, while another choice of orbitals often changes a share by 10 to 60% of itself."}, "notes": ["Our DFT code projects the states on free atoms' orbitals, made orthogonal by Löwdin's method, and our own script averages over energy, so counts and shares are approximate.", "A shell's centre is the mean energy of the middle 80% of its filled states, over all its element's atoms, and its marks are the means around their 10% and 90% points. Its count includes its share of the bonds, so a formally empty shell has one too.", "What a shell has below the lowest energy that is counted, as in the 2s bands of N, O and F, is left out, so its count can be short.", "Energies are from the valence-band top, and states are counted down to −12 eV, or −17 for K 3p. A shell may have gaps between its marks, so its centre is a mean and needn't be a level. Weight in a distant band can pull a mark far out, and the centre too.", "The U lowers the filled states of the shell that it acts on and raises the empty ones, so these figures depend on its size.", "The shares of the highest filled and the lowest empty state are means over any states that are degenerate with them. Those within 0.3 eV can differ, since a flatter band nearby can outweigh that state.", "The rest of the states lies in shells that aren't named, such as most elements' outer s, or in no orbital, as between the atoms. Most metals' empty p shells aren't projected on, so their neighbours' counts and shares take in part of that weight.", "The remaining notes are on the crystal's structure and ground state.", "r²SCAN+U can choose the wrong magnetic order, or give one to a crystal that really has none."], "caution": "The crystal's structure or ground state is in some doubt; see the notes after the results.", "values": {"filled_shells": {"K 3p": {"electrons_per_atom": 6.0, "centre_eV": -12.57, "lower_mark_eV": -12.6, "upper_mark_eV": -12.5}, "Mo 4d": {"electrons_per_atom": 3.4, "centre_eV": -5.46, "lower_mark_eV": -7.1, "upper_mark_eV": -2.6}, "O 2p": {"electrons_per_atom": 4.7, "centre_eV": -4.09, "lower_mark_eV": -6.5, "upper_mark_eV": -2.3}}, "shares_within_0.3_eV_of_the_valence_band_top_percent": {"Mo 4d": 69, "O 2p": 28, "the rest": 3}, "shares_within_0.3_eV_of_the_conduction_band_bottom_percent": {"Mo 4d": 57, "O 2p": 38, "the rest": 4}, "shares_of_the_highest_filled_state_percent": {"Mo 4d": 66, "O 2p": 31, "the rest": 3}, "shares_of_the_lowest_empty_state_percent": {"Mo 4d": 58, "O 2p": 38, "the rest": 4}}, "structure": {"cell": {"a": 14.634, "b": 7.666, "c": 6.409, "beta": 92.4}, "sites": [["K", "4i", 0.1909, 0, 0.8391], ["Mo", "4i", 0.3768, 0, 0.3616], ["Mo", "8j", 0.0604, 0.2399, 0.2665], ["O", "4g", 0, 0.2442, 0], ["O", "4i", 0.0374, 0, 0.2942], ["O", "4i", 0.2763, 0, 0.4856], ["O", "4i", 0.3481, 0, 0.102], ["O", "4i", 0.4609, 0, 0.6943], ["O", "8j", 0.0826, 0.2634, 0.5861], ["O", "8j", 0.1702, 0.2348, 0.1993]], "relaxed_in": "r²SCAN+U (U = 2.7 eV on Mo)", "starting_structure": "a measured one from the Crystallography Open Database"}, "ground_state": {"method": "r²SCAN+U", "program": "our DFT code", "energy_above_hull_meV_per_atom": 20, "magnetic_order": "antiferromagnetic"}, "notes_on_the_results": {"notes": ["The highest energy at which K 3p holds most of the states is −12.51 eV, and the next band begins 4.90 eV above that.", "The remaining notes are on the crystal's structure and ground state.", "Where a spin is spread over several atoms, as here, the gap in r²SCAN+U was mostly from a tenth to nearly all of HSE06's in our tests."]}, "run_times": {"this_property": ["Our DFT code, r²SCAN+U single point with density of states (26 atoms, 5×5×5 k-mesh, 576-point k-mesh for the density of states, spin-polarised): 4.7 min on 16 vCPUs (AMD EPYC)."]}}